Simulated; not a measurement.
{"formula": "BaPtUO6", "space_group": "P-31c", "property": "effective masses", "method": {"name": "r²SCAN without spin–orbit coupling or phonons, as the bare bands' conductivity masses, averaged over each edge's carriers at 300 K", "program": "The DFT code and BoltzTraP2 26.3.1"}, "notes": ["A carrier's mass is the harmonic mean over directions.", "The distance to the next band is the least at one k-point, among the states within 0.1 eV of the edge.", "A density-of-states mass gives the effective density of states at 300 K, and can lie under the conductivity mass where a band isn't parabolic.", "Values are capped at 50 mₑ. A heavier mass is only rough, and the interpolation's noise can make it far too light.", "In reality an actinide's 5f bands are much changed by spin–orbit coupling and by correlation, which are left out, so the figures for any edge that is made of them are only a rough guide.", "The remaining notes are on the crystal's structure and ground state.", "Where empty 5f levels set the gap, that in r²SCAN can be far narrower than a hybrid functional's, and we haven't tested it against measurement.", "With spin–orbit coupling a gap in r²SCAN is usually too narrow, so it needn't be nearer the real one than the gap without."], "caution": "Some of these results are doubtful; see the notes after them.", "structure": {"cell": {"a": 5.378, "c": 11.884}, "sites": [["Ba", "2b", 0, 0, 0], ["Pt", "2c", "1/3", "2/3", 0.25], ["U", "2d", "2/3", "1/3", 0.25], ["O", "12i", 0.01, 0.3695, 0.1539]], "relaxed_in": "r²SCAN", "starting_structure": "a calculated one from the Alexandria database"}, "values": {"electron_mass_mₑ": "over 50", "electron_masses_by_direction_mₑ": {"in the ab plane": 48, "along c": "over 50"}, "electron_density_of_states_mass_mₑ": 21, "effective_density_of_conduction_states_at_300_K_per_cm3": 2.4e+21, "conduction_bottom_at": "Γ", "distance_to_the_next_conduction_band_eV": 0.0, "hole_mass_mₑ": 1.8, "hole_masses_by_direction_mₑ": {"in the ab plane": 1.8, "along c": 1.7}, "hole_density_of_states_mass_mₑ": 2.8, "effective_density_of_valence_states_at_300_K_per_cm3": 1.2e+20, "valence_top_at": "Γ", "distance_to_the_next_valence_band_eV": 0.0}, "ground_state": {"method": "r²SCAN", "program": "dft", "energy_above_hull_meV_per_atom": 76, "magnetic_order": "none"}, "notes_on_the_results": {"notes": ["Electrons, whose edge lies at Γ: 47.6 mₑ in the ab plane and 120 along c, with a harmonic mean of 59. Their density-of-states mass, with all bands and valleys, is 21.0 mₑ. At the edge's own wavevector, the next band lies 0.03 eV higher. Among the states within 0.1 eV of the edge, that vertical distance falls to zero.", "Two bands meet at the valence top, to within 5 meV.", "The gap of these bands, 1.38 eV, is well under HSE06's with spin–orbit coupling, 2.81, so their edges may be other states than the real ones, or have other shapes."], "on_the_method": {"known_error": "We have no test on bands as narrow as its electrons', whose masses depend strongly on the functional, and whose real carriers often hop as small polarons."}}, "run_times": {"this_property": ["r²SCAN single point with band energies (18 atoms, 48 k-points, bands at 35 k-points): 27 s on 4 vCPUs (Intel Xeon).", "r²SCAN single point with band energies, 4 runs (18 atoms, 48 k-points): from 13 s (bands at 80 k-points) to 66 s (bands at 320 k-points) on 16 vCPUs (Intel Xeon), summing to 2.3 min.", "BoltzTraP2, band interpolation and Boltzmann transport (18 atoms, 10 bands, 167 irreducible k-points): 7 s on 4 vCPUs (Intel Xeon).", "Together these used 39 vCPU-minutes."]}}